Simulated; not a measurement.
{"formula": "CaMg2Au4Ga", "space_group": "R-3m", "property": "Mössbauer parameters", "of": {"nucleus": "197Au"}, "method": {"name": "r²SCAN", "program": "dft", "known_error": "Those of linear gold(I) were 11 to 38% too small, and those of square-planar gold(III) up to 1.9 mm/s off, most of all where the measured one is near zero."}, "notes": ["Spin–orbit coupling is left out, which can move the gradients at and beside Au. In our tests it moved some heavy elements' by next to nothing, and Bi's in Bi₂Se₃ by over half.", "The line was fitted to shifts from −1.47 to +2.45 mm/s, so one outside that range may be further off."], "caution": "Some of these results are doubtful; see the notes after them.", "values": {"sites": {"Au1": {"isomer_shift_mm_per_s": null, "quadrupole_splitting_mm_per_s": 0.55, "Vzz_1e21_V_per_m2": 5.15, "asymmetry": 0, "Vzz_axis": "along c (towards a neighbouring Mg)"}, "Au2": {"isomer_shift_mm_per_s": null, "quadrupole_splitting_mm_per_s": -0.26, "Vzz_1e21_V_per_m2": -2.43, "asymmetry": 0, "Vzz_axis": "along c (towards a neighbouring Ga)"}}}, "structure": {"cell": {"a": 4.587, "c": 25.608}, "sites": [["Ca", "3a", 0, 0, 0], ["Mg", "6c", 0, 0, 0.2412], ["Au", "6c", 0, 0, 0.1281], ["Au", "6c", 0, 0, 0.3967], ["Ga", "3b", 0, 0, 0.5]], "relaxed_in": "r²SCAN", "starting_structure": "a calculated one from the Alexandria database"}, "ground_state": {"method": "r²SCAN", "program": "dft", "energy_above_hull_meV_per_atom": 115, "magnetic_order": "none"}, "notes_on_the_results": {"notes": ["The parameters are for atoms at rest. Velocities are for the γ ray of 77.3 keV. The splitting has the sign of eQVzz, for the ground level's tabulated quadrupole moment Q of +547 mb (Stone, IAEA, INDC(NDS)-0833, 2021). A site's number counts its element's sites in the structure's order.", "At Au1 the isomer shift comes out as +3.49 mm/s.", "At Au2 the isomer shift comes out as +6.11 mm/s.", "At Au2, a coarser mesh of k-points changes the quadrupole splitting by 0.02 mm/s.", "By Löwdin's projections in the DFT code, Au1's d orbitals hold 9.74 electrons, and dxy + dx²−y² − (dxz + dyz)/2 − dz² is −0.02, with z along the axis of Vzz; Au2's d orbitals hold 9.74 electrons, and dxy + dx²−y² − (dxz + dyz)/2 − dz² is +0.03, with z along the axis of Vzz. These counts move charge from anions to cations, so they compare only between sites with like neighbours, and to about 0.03 electron. A positive imbalance makes Vzz more positive, but uneven p orbitals, which aren't counted, often outweigh it.", "The isomer shift is against a source in Pt, from the density at the nucleus by a straight line that is fitted to the measured shifts of 12 sites. It misses those by nearly a fifth of their range, so the shift isn't given as a value."]}, "run_times": {"this_property": ["r²SCAN single point with electric field gradients (8 atoms, 2,916 k-points): 89 s on 4 vCPUs (Intel Xeon).", "r²SCAN single point with electric field gradients on a coarser k-mesh as a check (8 atoms, 1,372 k-points): 92 s on 4 vCPUs (Intel Xeon).", "r²SCAN single point (8 atoms, 578 k-points): 17 s on 4 vCPUs (AMD EPYC).", "Together these used 13 vCPU-minutes."]}}